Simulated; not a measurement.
{"formula": "YPt2Al9", "space_group": "I4_1/amd", "property": "optical response and colour of a metal", "method": {"name": "r²SCAN", "program": "dft", "known_error": "In our tests on 21 metals, its reflectance near 633 nm missed the measured one by 4 percentage points in the median, but by 19 to 28 in copper, TiN and AuAl₂, and in an earlier test by 38 in VN."}, "notes": ["The spectrum is that of independent particles, without local fields or spin–orbit coupling. The free electrons' damping isn't calculated, but taken as 0.1 eV. The transitions between bands are smeared by 0.1 eV, and their lifetimes, which would smooth peaks and dips, are left out.", "A reflectance is a flat surface's at normal incidence, and the colour is that of its mirror reflection in daylight. They and ε are means over polarisations. The film is free-standing and has that mean ε, and the sunlight is AM1.5G. The sphere is far smaller than the wavelength, and a value for a range is a mean over photon energy.", "The lowest plasmon is taken as the first energy at which ε₁ rises through zero with an ε₂ under 2, or under 5 if that zero is sharp. The strongest peak of energy loss can lie far higher. Over 8 eV ε₁ often grazes zero, so the plasmon can be many eV wide, and another zero could have counted. Its energy hasn't been tested against measurement."], "structure": {"origin_choice": 2, "cell": {"a": 10.665, "c": 7.029}, "sites": [["Y", "4a", 0, 0.75, 0.125], ["Pt", "8d", 0, 0, 0.5], ["Al", "4b", 0, 0.25, 0.375], ["Al", "32i", 0.1213, 0.0495, 0.1788]], "relaxed_in": "r²SCAN", "starting_structure": "a calculated one from the Alexandria database"}, "values": {"unscreened_plasma_energy_of_free_electrons_eV": 3.19, "least_unscreened_plasma_energy_over_polarisations_eV": 2.75, "polarisation_of_plasmon_and_onset": "along c", "lowest_plasmon_eV": 16.86, "interband_onset_eV": null, "reflectance_percent": {"450 nm": 64, "550 nm": 66, "633 nm": 66, "650 nm": 66}, "permittivity_at_633_nm": {"ε1": -8.5, "ε2": 32}, "interband_ε2": {"0.5 eV": 96, "0.75 eV": 89, "1 eV": 59, "1.25 eV": 48, "1.5 eV": 41, "2 eV": 31, "3 eV": 18, "5 eV": 7.1}, "plasmonic_quality_−ε1/ε2_at_633_nm": 0.26, "colour_CIELAB": {"L*": 85, "a*": 0, "b*": 1, "C*": 1}, "sunlight_absorbed_by_an_opaque_piece_percent": 33, "daylight_through_a_10_nm_film_percent": 14, "width_of_hyperbolic_range_eV": 0.0, "absorption_of_a_small_sphere_in_water_um2_per_um3": {"400 to 700 nm": 11, "700 to 1350 nm": 3.2}, "mean_interband_ε2_from_800_to_2500_nm": 64}, "ground_state": {"method": "r²SCAN", "program": "dft", "energy_above_hull_meV_per_atom": 133, "magnetic_order": "none"}, "notes_on_the_results": {"notes": ["The free electrons' plasma energy is 3.19 eV (2.8 across c and 3.9 along c). The plasmon is given for light polarised along c, where the crystal conducts best. With the transitions between bands, the lowest plasmon lies at 16.86 eV, where that polarisation's ε₁ rises through zero and ε₂, with the free electrons' part, is 0.42.", "For light polarised along c, the ε₂ of the transitions between bands is already over 1 at 0.3 eV, the lowest energy that is looked at, so no onset is given. A clear window, in which it stays under 1 just above the plasmon, is looked for only where the plasmon lies under 5 eV.", "At 633 nm, depending on the polarisation, it reflects 64% across c and 69% along c, a contrast of 5 points.", "The absorption of a small sphere of it in water has no strong, clear peak between 0.5 and 5 eV, but rises to 72 μm² per μm³ by 5 eV. The sphere's plasmon needs ε₁ near −3.5 and a small ε₂.", "From 0.49 eV to 0.92 eV, ε₁ is negative for one polarisation and positive for another, and that is the widest of several such stretches. But to count as hyperbolic it has to be larger in size than ε₂ in both, and no such range is 0.05 eV wide. Within that stretch it comes nearest at 0.71 eV, where ε is 19 + 79i across c and −29 + 122i along c."]}, "run_times": {"this_property": ["r²SCAN single point with independent-particle optics (24 atoms, 160 k-points, 80-point k-mesh for the optics, 224 bands, k·p interpolation between the k-points): 60 s on 16 vCPUs (Intel Xeon)."]}}